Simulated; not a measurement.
{"formula": "V", "space_group": "Im-3m", "property": "lattice thermal conductivity", "of": {"temperature_K": 600}, "method": {"name": "the phonons' Boltzmann equation with three-phonon, four-phonon and isotope scattering but none by electrons, and wave-like tunnelling between branches, on forces from r²SCAN", "program": "The DFT code, phono3py 4.13 and FourPhonon 1.3, with our own scripts for the force constants", "known_error": "Our test against measurement left out runs that failed such a check."}, "notes": ["In r²SCAN the crystal has no gap, or one of under 0.1 eV. Heat that electrons carry, which is most of a good metal's, is left out, and so is their scattering of phonons. In our test, InAs, InSb and black phosphorus, whose calculated gaps are under 0.1 eV, came within 13% of their measured conductivities. Cu, TiC and θ-TaN came within 15% of the lattice's part in published calculations that have that scattering, but W was 4 times as high. Al was about 2 to 3.5 times as high as published even without it.", "The supercells' electrons are smeared by 0.2 eV, which weakens any anomaly that comes from the Fermi surface.", "Wavevectors q are in the reciprocal axes of the conventional cell."], "caution": "Some of these results are doubtful; see the notes after them.", "structure": {"cell": {"a": 2.982}, "sites": [["V", "2a", 0, 0, 0]], "relaxed_in": "r²SCAN", "starting_structure": "a measured one from the Crystallography Open Database"}, "values": {"conductivity_W_per_m_K": null}, "ground_state": {"method": "r²SCAN", "program": "dft", "energy_above_hull_meV_per_atom": 0, "magnetic_order": "none"}, "notes_on_the_results": {"notes": ["The conductivity isn't settled, since the fitted force constants miss the cubic forces by 27.3%, where the limit is 25%. That is a failure of the fit, which in a magnet or a metal can come of the electrons changing their state as the atoms move.", "The solution itself came to 31.7 W/(m K), as a mean over directions. That and the figures below may be far off, and count as no values. The force constants were fitted to the forces in 66 randomly displaced supercells.", "The heat capacity is 3.07 MJ/(m³ K). In displacements as large as classical thermal motion's, the cubic forces are 19% of the harmonic ones. The strongest bonds set that figure, which says little of a loosely held atom. Over all the modes, most of which carry little heat, the phonons' widths are on average 1.7% of their frequencies. Four-phonon collisions make 10% of the scattering of those that carry the heat.", "Half of the heat is carried by phonons below 165 cm⁻¹, and nine tenths below 227, in a spectrum that reaches 276. Half is carried by free paths of over 16 nm, in modes that hold 20% of the heat capacity. Half is carried by phonons that are faster than 3.3 km/s, and half by those that live longer than 2.3 ps. These medians follow whichever modes still carry the heat, so more scattering can raise them.", "By frequency, in steps of 25 cm⁻¹ from zero, the shares of the heat are 1, 4, 5, 8, 11, 13, 16, 17, 14 and 9%, with 2% above 250. By branch, counted from the lowest at each wavevector, they are 37, 42 and 21%.", "These are the 8 modes with the largest shares of the heat on this mesh of 29,791 wavevectors, each with its number of equivalent wavevectors, its frequency, speed and lifetime, and their joint share: branch 3 at q = (1/31, 1/31, 0), ×12, 31 cm⁻¹, 6.0 km/s, 33 ps, 0.9%; branch 3 at q = (2/31, 1/31, 1/31), ×24, 54 cm⁻¹, 6.1 km/s, 16 ps, 0.7%; branch 3 at q = (3/31, 2/31, 1/31), ×48, 81 cm⁻¹, 5.7 km/s, 7.9 ps, 0.5%; branch 3 at q = (3/31, 1/31, 0), ×24, 74 cm⁻¹, 6.2 km/s, 9.7 ps, 0.4%; branch 2 at q = (1/31, 1/31, 0), ×12, 18 cm⁻¹, 3.4 km/s, 43 ps, 0.4%; branch 3 at q = (2/31, 0, 0), ×6, 49 cm⁻¹, 6.6 km/s, 28 ps, 0.4%; branch 3 at q = (4/31, 3/31, 1/31), ×48, 106 cm⁻¹, 5.1 km/s, 4.5 ps, 0.3%; branch 3 at q = (5/31, 2/31, 1/31), ×48, 119 cm⁻¹, 5.3 km/s, 3.4 ps, 0.2%. The modes nearest Γ also stand for the longer waves that the mesh misses, so their shares, and those of the lowest frequencies, depend on the mesh.", "It would be 40% higher without four-phonon scattering, the same with one isotope of each element, and 50% lower by relaxation times, which treat every collision as resisting the flow. The rise without four-phonon scattering is more than those collisions' share suggests, partly since it rests on modes with little other scattering, which are sampled coarsely. Tunnelling between modes gives under 0.5% of it. In grains of 100 nm, whose walls scatter every phonon, it is 26.5 W/(m K), or 84% as much.", "A separate calculation of its harmonic spectrum, by frozen waves, found no imaginary mode at its own wavevectors."]}, "run_times": {"this_property": ["Drawing of randomly displaced supercells: 1 s on 4 vCPUs (AMD EPYC).", "r²SCAN single point, 64 runs: from 12 s (20 atoms, 60 k-points) to 2.6 min (30 atoms, 144 k-points) on 16 vCPUs, summing to 40 min.", "r²SCAN single point, 6 runs: from 29 s (16 atoms, 72 k-points) to 32 s (18 atoms, 4×4×4 k-mesh) on 4 vCPUs (AMD EPYC), summing to 3.1 min.", "phono3py and FourPhonon, phonon Boltzmann transport with three-phonon scattering and randomly sampled four-phonon processes, after a fit of force constants to given forces (1 atom, 29,791 three-phonon q-points): 11 min on 16 vCPUs (AMD EPYC).", "Together these used 14 vCPU-hours."]}}